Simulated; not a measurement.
{"formula": "Sr4Bi6O19", "space_group": "I23", "property": "Seebeck coefficient against doping and temperature", "of": {"carriers": "holes"}, "method": {"name": "Boltzmann equation at a constant relaxation time, on r²SCAN's bands with spin–orbit coupling", "program": "The DFT code and BoltzTraP2 26.3.1", "known_error": "In our tests on 18 doped crystals with gaps under 1 eV in r²SCAN, it missed 76 measured coefficients by 24 μV/K in the median, and nine in ten by under 100."}, "notes": ["Each mass is that of one parabolic band with as many holes and the same conductivity or Seebeck coefficient. Those are of the holes alone, and count the undoped crystal's own among them.", "While one sign of carrier conducts, the coefficient depends on how the relaxation time changes with energy, and not on its length. The second set of values has scattering in proportion to the density of states, which in doped crystals missed measurements by more, nearly always falling short, and sometimes had the wrong sign.", "Doping only moves the Fermi level in the static crystal's bands, which is crude at 10²¹ per cm³. Phonon drag and polarons are left out, and whether the crystal can be so doped or so heated isn't calculated."], "caution": "Some of these results are doubtful; see the notes after them.", "structure": {"cell": {"a": 9.717}, "sites": [["Sr", "8c", 0.1433, 0.1433, 0.1433], ["Bi", "12e", 0.1665, 0.5, 0], ["O", "2a", 0, 0, 0], ["O", "12d", 0.3574, 0, 0], ["O", "24f", 0.0087, 0.2845, 0.6783]], "relaxed_in": "r²SCAN", "starting_structure": "a calculated one from the Alexandria database"}, "values": {"net_doping_per_cm3": [1e+18, 1e+19, 1e+20, 1e+21], "seebeck_coefficient_microvolt_per_K": {"300 K": [815, 616, 417, 213], "600 K": [-575, 439, 417, 214], "900 K": [-394, -443, 49, 209]}, "seebeck_coefficient_with_scattering_by_density_of_states_microvolt_per_K": {"300 K": [809, 612, 413, 209], "600 K": [-640, -809, -114, 204], "900 K": [-344, -415, -592, -430]}, "conductivity_over_relaxation_time_1e18_per_ohm_m_s": {"300 K": [0.00069, 0.0069, 0.068, 0.64], "600 K": [0.0049, 0.0041, 0.036, 0.33], "900 K": [0.25, 0.11, 0.037, 0.23]}, "undoped_seebeck_coefficient_microvolt_per_K": {"600 K": -567, "900 K": -386}, "undoped_seebeck_coefficient_with_scattering_by_density_of_states_microvolt_per_K": {"600 K": -523, "900 K": -334}, "undoped_conductivity_over_relaxation_time_1e18_per_ohm_m_s": {"600 K": 0.018, "900 K": 0.28}, "undoped_carriers_of_each_sign_per_cm3": {"600 K": 2.7e+17, "900 K": 4.4e+18}, "fermi_level_below_the_valence_band_top_eV": {"300 K": [-0.22, -0.16, -0.1, -0.03], "600 K": [-0.46, -0.34, -0.22, -0.1], "900 K": [-0.58, -0.51, -0.35, -0.16]}, "conductivity_mass_in_electron_masses": {"300 K": [41, 41, 41, 44], "600 K": [78, 78, 79, 84], "900 K": [120, 120, 120, 130]}, "seebeck_mass_in_electron_masses": {"300 K": [12, 12, 12, 11], "600 K": [6.1, 6.1, 6.0, 5.4], "900 K": [4.1, 4.1, 4.0, 3.6]}, "highest_power_factor_over_relaxation_time_1e10_W_per_m_K2_s": {"300 K": 2.9, "600 K": 1.5, "900 K": 0.99}, "doping_at_that_power_factor_per_cm3": {"300 K": 1e+21, "600 K": 1e+21, "900 K": 1e+21}, "seebeck_coefficient_at_that_power_factor_microvolt_per_K": {"300 K": 213, "600 K": 214, "900 K": 209}, "gap_of_these_bands_eV": 0.74}, "ground_state": {"method": "r²SCAN", "program": "dft", "energy_above_hull_meV_per_atom": 66, "magnetic_order": "none"}, "notes_on_the_results": {"notes": ["The undoped crystal's own electrons and holes change the coefficient by 10 μV/K or more up to 10¹⁹ per cm³ at 600 K and up to 10²⁰ at 900 K, and the second set's often at heavier doping and lower temperature too. Those values, of which some even have their sign reversed, hang on the gap, and on giving electrons and holes the same relaxation time. r²SCAN usually makes a gap too narrow. HSE06 gives these bands a gap of 1.57 eV.", "The holes are so heavy that they may hop rather than move in bands, which the calculation assumes.", "The bands have a gap of 0.74 eV, against a gap of 0.72 eV without spin–orbit coupling.", "Within 0.3 eV of their top, the valence bands have maxima at H (one valley, shared by 3 bands) and at Γ (one valley, 0.02 eV lower). Valleys with a barrier of under 15 meV between them count as one. Where two bands cross, the interpolation can make the crossing look like a valley.", "The sums count the calculated bands' states within 1.2 eV of the band edges, with BoltzTraP2's limit on the Fermi function's argument (fd._FD_XMAX) set to 60. For the second set, our script finds the mean squared velocity at each energy in bins of 0.005 meV, on up to eight randomly shifted k-meshes.", "BoltzTraP2 interpolated the bands from 33 k-points that symmetry leaves distinct, and misses further points near the edges by about 1 meV. As a check, the sums were repeated with those further points in the interpolation, with other random shifts. That changes the given tables of Seebeck coefficients and conductivities by 10% or less, with a coefficient's size taken as at least 86 μV/K and at most 500.", "The undoped values hang on the gap, and the coefficient above all on the assumption that electrons and holes have the same relaxation time. At 300 K so few carriers cross the gap that they aren't given.", "The highest power factor is sought among the dopings of 10¹⁷ to 10²¹ per cm³ that give the coefficient the carriers' own sign, and leave the Fermi level within 0.5 eV of the gap. At 300, 600 and 900 K it is still rising at one of those limits.", "The remaining notes are on the crystal's structure and ground state.", "At its size, the gap in r²SCAN is typically 20 to 40% too narrow, by our tests, and can be under half the real one."]}, "run_times": {"this_property": ["r²SCAN+SOC single point with band energies, 3 runs (29 atoms, 4×4×4 k-mesh): from 22 s to 2.5 min (both of those: bands at 11 k-points) on 16 vCPUs, summing to 4.6 min.", "BoltzTraP2, band interpolation and Boltzmann transport, 2 runs (29 atoms, 26 bands): 24 s (65 irreducible k-points) and 27 s (33 irreducible k-points) on 4 vCPUs (AMD EPYC).", "BoltzTraP2, band interpolation and search for valleys (29 atoms, 26 bands, 33 irreducible k-points): 3 s on 4 vCPUs (AMD EPYC).", "Together these used 77 vCPU-minutes."]}}